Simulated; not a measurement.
{"formula": "Sc6SnSe4", "space_group": "Cmcm", "property": "Bader charges", "method": {"name": "r²SCAN, with Bader's analysis of the density", "program": "our DFT code", "known_error": "In our tests on over 100 crystals, our DFT code's and VASP's mean charges of an element differed by 0.01 e in the median, and by about 0.3 e at most, in perchlorates, where our DFT code's match a calculation with all the electrons."}, "notes": ["Sites are numbered by element in the order of the structure's list, and are given only where an element's atoms differ by 0.05 e or more.", "A Bader charge is not an oxidation state: in a salt it's usually smaller, and in an alloy it also counts how the atoms share the space.", "Our own script averages the atoms' charges, and gives any maximum of the density on a bond between two like atoms of a non-metal or metalloid to those atoms.", "Electrons between the atoms, as in an electride, count as an atom's unless the density has a maximum there.", "The values leave out spin–orbit coupling."], "caution": "The crystal's structure or ground state is in some doubt; see the notes after the results.", "structure": {"cell": {"a": 3.877, "b": 12.606, "c": 19.411}, "sites": [["Sc", "4a", 0, 0, 0], ["Sc", "4c", 0, 0.158, 0.25], ["Sc", "8f", 0, 0.2626, 0.6013], ["Sc", "8f", 0, 0.4534, 0.1647], ["Sn", "4c", 0, 0.8309, 0.25], ["Se", "8f", 0, 0.0897, 0.1231], ["Se", "8f", 0, 0.3587, 0.0388]], "relaxed_in": "r²SCAN", "starting_structure": "a calculated one from the Alexandria database"}, "values": {"mean_charges_e": {"Sc": 1.43, "Sn": -2.29, "Se": -1.57}, "charges_of_unlike_sites_e": {"Sc1": 1.63, "Sc2": 1.35, "Sc3": 1.51, "Sc4": 1.27, "Se1": -1.63, "Se2": -1.51}, "mean_basin_volumes_Å3": {"Sc": 13.3, "Sn": 40.6, "Se": 29.2}}, "ground_state": {"method": "r²SCAN", "program": "our DFT code", "energy_above_hull_meV_per_atom": 40, "magnetic_order": "antiferromagnetic", "kind_of_order_is_decided_in_this_method": false}, "notes_on_the_results": {"notes": ["The remaining notes are on the crystal's structure and ground state.", "The magnetic order is undecided, since the lowest states are too close to rank with confidence. DFT often gives a metal weak moments that the real one lacks, so this one's may not be real.", "In its magnetic order, a distortion shifts atoms by up to 0.02 Å, which is averaged out in the structure that is given."]}, "run_times": {"this_property": ["Our DFT code, r²SCAN single point with Bader charges (44 atoms, 162 k-points, spin-polarised): 26 min on 16 vCPUs (Intel Xeon)."]}}